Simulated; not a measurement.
{"formula": "ZrAgGaAl", "space_group": "Pmmm", "property": "electric field gradients and quadrupole couplings", "method": {"name": "r²SCAN", "program": "dft", "known_error": "In our tests on 74 crystals, 83 quadrupole couplings of various elements lay typically 10% from the measured ones, and within 25% four times in five, though small ones can be far off."}, "notes": ["The gradients are for atoms at rest. Vzz is the tensor's principal value of largest size. A coupling is the size of eQVzz/h, for the isotope's tabulated quadrupole moment Q (Stone, IAEA, INDC(NDS)-0833, 2021)."], "caution": "Some of these results are doubtful; see the notes after them.", "structure": {"cell": {"a": 3.983, "b": 4.128, "c": 4.27}, "sites": [["Zr", "1a", 0, 0, 0], ["Ag", "1g", 0, 0.5, 0.5], ["Ga", "1f", 0.5, 0.5, 0], ["Al", "1d", 0.5, 0, 0.5]], "relaxed_in": "r²SCAN", "starting_structure": "a calculated one from the Alexandria database"}, "values": {"sites": {"Zr": {"Vzz_1e21_V_per_m2": -0.86, "asymmetry": 0.68, "isotope": "91Zr", "quadrupole_coupling_size_MHz": 3.67, "highest_NQR_line_MHz": 1.02}, "Ag": {"Vzz_1e21_V_per_m2": 6.54, "asymmetry": 0.44}, "Ga": {"Vzz_1e21_V_per_m2": 9.37, "asymmetry": 0.15, "isotope": "69Ga", "quadrupole_coupling_size_MHz": 38.7, "highest_NQR_line_MHz": 19.4}, "Al": {"Vzz_1e21_V_per_m2": 2.86, "asymmetry": 0.39, "Vzz_axis": "along b", "isotope": "27Al", "quadrupole_coupling_size_MHz": 10.1, "highest_NQR_line_MHz": 2.96}}}, "ground_state": {"method": "r²SCAN", "program": "dft", "energy_above_hull_meV_per_atom": 82, "magnetic_order": "none"}, "notes_on_the_results": {"notes": ["By Löwdin's projections, Al's p orbital along the axis of Vzz holds 0.64 electrons, and the two across it 0.82 each on average. These counts move charge from anions to cations, so they compare only between sites with like neighbours, and to about 0.03 electron. In our tests an imbalance of under 0.2 electron followed the gradient poorly.", "At Zr, Ag and Ga, a coarser mesh of k-points may change the gradient by up to a quarter, or by 0.04 × 10²¹ V/m² where it is small."]}, "run_times": {"this_property": ["r²SCAN single point with electric field gradients, 2 runs (4 atoms): 12 s (5,460 k-points) and 29 s (14,364 k-points) on 16 vCPUs (AMD EPYC).", "r²SCAN single point (4 atoms, 2,904 k-points): 31 s on 4 vCPUs (AMD EPYC).", "Together these used 13 vCPU-minutes."]}}